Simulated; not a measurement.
{"formula": "NaFeTiO4", "space_group": "Pmc2_1", "property": "relaxed structure and formation energy", "method": {"name": "r²SCAN+U (U = 2.5 eV on Fe and 1.4 eV on Ti)", "program": "dft", "known_error": "On oxides and halides with a U in our tests, it missed measured formation enthalpies by 0.03 eV per atom and volumes by 1% on average. Its competing phases and elements may have used any of our builds. Put on one zero, their energies agreed within 0.13 meV per atom in nine of ten, but about one magnetic run in fifty ended in another state."}, "notes": ["A learned potential took the relaxation's first steps, and DFT finished it. No distortion of lower symmetry was looked for, except any that an order of spins or orbitals brings, so the crystal may be unstable against one.", "The hull is built from a list of measured and predicted phases of these elements, in the same method. Most of those were relaxed by a learned potential and then loosely by DFT, which in a few left the potential's cell as it was.", "The energies of the metals with a U, and of O₂, F₂ and Cl₂, each have a shift that is fitted to measured formation enthalpies.", "A label such as Na1 counts that element's sites, in the structure's order.", "The formation energy is relative to bcc Na, Fe's fitted energy, Ti's fitted energy and O₂'s fitted energy.", "In our tests on oxides, the gap in r²SCAN with a U missed measured ones by 0.5 eV on average, and was about as often too wide as too narrow.", "r²SCAN+U can choose the wrong magnetic order, or give one to a crystal that really has none."], "structure": {"cell": {"a": 2.97, "b": 10.726, "c": 9.185}, "sites": [["Na", "2a", 0, 0.0994, 0], ["Na", "2b", 0.5, 0.4049, 0.485], ["Fe", "2a", 0, 0.1373, 0.677], ["Fe", "2a", 0, 0.3544, 0.1622], ["Ti", "2b", 0.5, 0.1461, 0.3278], ["Ti", "2b", 0.5, 0.3624, 0.805], ["O", "2a", 0, 0.0359, 0.2713], ["O", "2a", 0, 0.2643, 0.3646], ["O", "2a", 0, 0.3274, 0.6679], ["O", "2a", 0, 0.4, 0.9435], ["O", "2b", 0.5, 0.0965, 0.5347], ["O", "2b", 0.5, 0.1826, 0.8195], ["O", "2b", 0.5, 0.2285, 0.1355], ["O", "2b", 0.5, 0.4689, 0.2221]], "relaxed_in": "r²SCAN+U (U = 2.5 eV on Fe and 1.4 eV on Ti)", "before_relaxation": {"source": "a calculated one from the Alexandria database", "space_group": "Pmc2_1", "cell": {"a": 2.991, "b": 10.844, "c": 9.291}, "sites": [["Na", "2a", 0, 0.1, 0], ["Na", "2b", 0.5, 0.4049, 0.485], ["Fe", "2a", 0, 0.1383, 0.677], ["Fe", "2a", 0, 0.3538, 0.1627], ["Ti", "2b", 0.5, 0.146, 0.3281], ["Ti", "2b", 0.5, 0.363, 0.8045], ["O", "2a", 0, 0.0359, 0.2708], ["O", "2a", 0, 0.264, 0.3642], ["O", "2a", 0, 0.328, 0.6678], ["O", "2a", 0, 0.399, 0.9434], ["O", "2b", 0.5, 0.0983, 0.5344], ["O", "2b", 0.5, 0.183, 0.8183], ["O", "2b", 0.5, 0.2289, 0.136], ["O", "2b", 0.5, 0.4689, 0.2219]]}}, "values": {"formation_energy_eV_per_atom": -2.469, "energy_above_hull_meV_per_atom": 8, "band_gap_eV": 2.05, "gap_is_direct": false, "least_direct_gap_eV": 2.06, "density_g_per_cm3": 4.33, "volume_Å3_per_atom": 10.45, "magnetic_order": "ferrimagnetic", "kind_of_order_is_decided_in_this_method": true, "net_moment_μB_per_formula_unit": 0.0, "dimensions_of_bonding": 3, "is_polar": true, "nearest_neighbours_Å": {"Ti–O": 1.93, "Fe–O": 2.0, "Na–O": 2.38}, "neighbours": {"Na1 and Na2": "8 O at 2.38 to 2.59 Å", "Fe1 and Fe2": "6 O at 2.00 to 2.10 Å [FeO₆ octahedron, angles 78 to 101°]", "Ti1 and Ti2": "6 O at 1.93 to 2.00 Å [TiO₆ octahedron, angles 82 to 99°]", "O1, O2, O3 and O4": "2 Ti at 1.97 to 2.00 Å, 1 Fe at 2.04 to 2.10 Å and 2 Na at 2.39 to 2.59 Å", "O5, O6, O7 and O8": "1 Ti at 1.93 to 1.97 Å, 2 Fe at 2.00 to 2.04 Å and 2 Na at 2.38 to 2.59 Å"}, "shortest_distances_of_other_pairs_Å": {"Na–Na": 2.97, "Fe–Fe": 2.97, "Ti–Ti": 2.97, "Na–Ti": 2.97, "Na–Fe": 2.99, "Fe–Ti": 3.07}, "lowest_mixture_of_other_formulas": [{"formula": "Na4Ti5O12", "space_group": "P-3", "share_of_atoms": 0.45, "formation_energy_eV_per_atom": -2.972, "structure_is_from": "the Materials Project"}, {"formula": "Fe2O3", "space_group": "R-3c", "share_of_atoms": 0.357, "formation_energy_eV_per_atom": -1.703, "structure_is_from": "the Materials Project"}, {"formula": "Na8Ti5O14", "space_group": "P-1", "share_of_atoms": 0.193, "formation_energy_eV_per_atom": -2.753, "structure_is_from": "the Materials Project"}], "energy_above_that_mixture_meV_per_atom": 8}, "measured": ["Measured on NaFeTiO4 (Pnma): density 4.339 g/cm³ (X-ray density, X-ray diffraction)."], "notes_on_the_results": {"notes": ["Through its 8 O, Na1 shares faces with 2 Na and 2 Fe, edges with 1 Fe and 4 Ti, and corners with 2 Na, 6 Fe and 2 Ti. Through its 8 O, Na2 shares faces with 2 Na and 2 Ti, edges with 4 Fe and 1 Ti, and corners with 2 Na, 2 Fe and 6 Ti. Through its 6 O, Fe1 shares faces with 2 Na, edges with 2 Fe and 2 Ti, and corners with 6 Na and 4 Ti. Through its 6 O, Fe2 shares edges with 5 Na, 2 Fe and 2 Ti, and corners with 2 Na and 4 Ti. Through its 6 O, Ti1 shares edges with 5 Na, 2 Fe and 2 Ti, and corners with 2 Na and 4 Fe. Through its 6 O, Ti2 shares faces with 2 Na, edges with 2 Fe and 2 Ti, and corners with 6 Na and 4 Fe.", "Another structure of this formula, one from the Materials Project in space group Pnma, lies 9 meV per atom above the crystal.", "Its opposed Fe moments are equal, as in an antiferromagnet, and it counts as ferrimagnetic only because no symmetry relates their sites.", "Occupations of the d shells' natural orbitals, out of 1 for each spin, with U = 2.5 eV on Fe and 1.4 eV on Ti: Fe1, majority 1.00 × 3, 0.99 × 2 and minority 0.28, 0.26, 0.09, 0.08 × 2; Fe2, majority 1.00 × 3, 0.99 × 2 and minority 0.28, 0.25, 0.09 × 2, 0.08; Ti1, majority 0.30 × 2, 0.17 × 2, 0.16 and minority 0.30, 0.29, 0.17, 0.16, 0.14; Ti2, majority 0.31, 0.30, 0.18, 0.17, 0.16 and minority 0.30, 0.29, 0.18, 0.16, 0.15.", "The band gap is indirect, from the zone-boundary point k = (0, 0.5, 0) to Γ. At their nearest, the two edges' k-points lie 0.29 Å⁻¹ apart. Both edges of the gap belong to the spin of the negative moments. The least direct gap within one spin lies at the zone-boundary point k = (0, 0.5, 0). Here k is in the reciprocal axes of the conventional cell."]}, "run_times": {"relaxation_and_ground_state": ["The learned potential PET-OMat, first guess at the structure, which DFT may not use (28 atoms): 17 s on 4 vCPUs (Intel Xeon).", "r²SCAN+U single point, 12 runs (28 atoms): from 30 s to 1.9 min (both of those: 24 k-points, spin-polarised, light settings) on 4 vCPUs (Intel Xeon), summing to 13 min.", "r²SCAN+U single point, 16 runs (spin-polarised): from 16 s (56 atoms, 12 k-points, light settings) to 74 s (56 atoms, 64 k-points) on 16 vCPUs (Intel Xeon), summing to 9.3 min.", "r²SCAN+U relaxation (28 atoms, 40 k-points, spin-polarised, 6 steps): 35 s on 16 vCPUs (Intel Xeon).", "r²SCAN+U single point with band energies, 2 runs (28 atoms, 128 k-points, spin-polarised): 54 s (bands at 16 k-points) and 71 s (bands at 74 k-points) on 16 vCPUs (Intel Xeon).", "Together these used 4.1 vCPU-hours."]}}